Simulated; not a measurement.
{"formula": "Pd4SnSb", "space_group": "C2/m", "property": "electric field gradients and quadrupole couplings", "method": {"name": "r²SCAN", "program": "our DFT code", "known_error": "In our tests on 74 crystals, 83 quadrupole couplings of various elements lay typically 10% from the measured ones, and within 25% four times in five, though small ones can be far off."}, "notes": ["The gradients are for atoms at rest. Vzz is the tensor's principal value of largest size. A coupling is the size of eQVzz/h, for the isotope's tabulated quadrupole moment Q (Stone, IAEA, INDC(NDS)-0833, 2021). A site's number counts its element's sites in the structure's order.", "Spin–orbit coupling is left out, which can move the gradients at and beside Sn and Sb. In our tests it moved some heavy elements' by next to nothing, and Bi's in Bi₂Se₃ by over half."], "caution": "Some of these results are doubtful; see the notes after them.", "structure": {"cell": {"a": 8.096, "b": 4.645, "c": 5.657, "beta": 90.69}, "sites": [["Pd", "4i", 0.1728, 0, 0.5929], ["Pd", "4i", 0.3296, 0, 0.0942], ["Sn", "2a", 0, 0, 0], ["Sb", "2d", 0, 0.5, 0.5]], "relaxed_in": "r²SCAN", "starting_structure": "a calculated one from the Alexandria database"}, "values": {"sites": {"Pd1": {"Vzz_1e21_V_per_m2": 2.88, "asymmetry": 0.38, "isotope": "105Pd", "quadrupole_coupling_size_MHz": 46.0, "highest_NQR_line_MHz": 13.4}, "Pd2": {"Vzz_1e21_V_per_m2": 3.24, "asymmetry": 0.87, "isotope": "105Pd", "quadrupole_coupling_size_MHz": 51.8, "highest_NQR_line_MHz": 14.0}, "Sn": {"Vzz_1e21_V_per_m2": 21.0, "asymmetry": 0.64}, "Sb": {"Vzz_1e21_V_per_m2": 16.8, "asymmetry": 0.7, "Vzz_axis": "at 49° to its shortest bond (to Pd)", "isotope": "121Sb", "quadrupole_coupling_size_MHz": 221, "highest_NQR_line_MHz": 61.3}}}, "ground_state": {"method": "r²SCAN", "program": "our DFT code", "energy_above_hull_meV_per_atom": 63, "magnetic_order": "none"}, "notes_on_the_results": {"notes": ["By Löwdin's projections, Sb's p orbital along the axis of Vzz holds 0.97 electrons, and the two across it 1.14 each on average. These counts move charge from anions to cations, so they compare only between sites with like neighbours, and to about 0.03 electron. In our tests an imbalance of under 0.2 electron followed the gradient poorly.", "The gradient at Pd1 and Pd2 is what is left of large parts that cancel. In our repeats of gradients over 0.3 × 10²¹ V/m² that passed our other checks, our DFT code's and VASP's sizes differed by over a quarter at 3 of 36 sites of Pd and 12 of 55 of Pt.", "At Pd1, Pd2 and Sn, a coarser mesh of k-points may change the gradient by up to a quarter, or by 0.04 × 10²¹ V/m² where it is small.", "Where the asymmetry is near 1, Vzz's sign and axis say little.", "The remaining notes are on the crystal's structure and ground state.", "Another structure of this formula, one from Alexandria in space group Pnma, lies 50 meV per atom below the crystal."]}, "run_times": {"this_property": ["Our DFT code, r²SCAN single point with electric field gradients, 2 runs (6 atoms): 17 s (1,764 k-points) and 26 s (3,888 k-points) on 16 vCPUs (AMD EPYC).", "Our DFT code, r²SCAN single point (6 atoms, 847 k-points): 35 s on 4 vCPUs (AMD EPYC).", "Together these used 14 vCPU-minutes."]}}